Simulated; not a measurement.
{"material": "amorphous SiO₂/largely crystalline HfO₂ with an oxide layer of 75% Gd and 25% Li", "family": "dipole layers between amorphous silica and largely crystalline hafnia", "design": {"dopant": "Gd", "codopant": "Li", "share": 25}, "added_cations_1e14_per_cm2": {"Gd": 5.44, "Li": 1.81}, "method": "Learned potentials made this structure. NEP89 quenched the two films, and PET-MAD relaxed them, and then, with every mass set to 25 u, melted the middle of the stack at 5000 K, held it at 3200 K for 4.5 ps, cooled it to 1400 K in 9 ps and then to 100 K, and relaxed it. r²SCAN in VASP at 420 eV (PAW, Γ point, dipole correction) then relaxed it for up to 12 steps, towards 0.12 eV/Å. Atoms tagged 0 stayed where the potentials put them, and those tagged 2 moved as one body. A threshold shift is the vacuum step of a blank, which is the same stack with a layer of HfO₂, less this stack's. The learned potential is poor for open 4f shells, so it melted Y in place of Gd, and only the DFT relaxation tells the two apart. There Gd is trivalent, with its 4f electrons held in the core, so their levels are left out of the gap. Our DFT code has no PAW file of Eu, Gd or Yb with 4f in the core, so VASP calculated these cells. The undoped ones are our DFT code's.", "check_against_measurements": "This method missed its check: for six elements, differences between mean shifts were 0.32 V off, where 0.25 was allowed and predicting no change gives 0.44. That supports a large change's direction, and not its size. The other quantities are unchecked. Measured with Gd alone, in other stacks: about −0.35 V from a cap of unknown dose, though +0.11 V without the gate's silicon overlayer (Caraveo-Frescas et al., Applied Physics Letters, 2012). No measured shift was compared for Li.", "limits": "There is no silicon channel, gate metal or fixed charge, and the layer was put at the interface by hand. The potentials have no explicit long-range electrostatics. PET-MAD's energies favour large dipoles more than r²SCAN's do, so it probably exaggerates differences between layers. The slab's free faces can set its gap. The melt's height is fixed by an assumed volume for each oxide, which the added thickness mostly repeats.", "note": "This is one small glass. Its step scatters from glass to glass by 0.6 to 1.2 V, depending on the layer, so only the mean of many is a prediction. A state's shares are of its weight inside VASP's PAW spheres, and another division would give other shares.", "zero_of_the_shifts": "The blank only adds HfO₂ to HfO₂, which should shift nothing, yet its vacuum step lies 0.26 ± 0.05 V from that of the stack with no layer, for an unknown cause. So the zero of these shifts is unsure by about that much, and those from the blank were mostly more negative than the measured ones.", "threshold_shift_of_all_cells_V": {"mean": -0.629, "standard_error": 0.085, "cells": 126, "mean_from_the_stack_with_no_layer": -0.366}, "r2SCAN": {"vacuum_step_hafnia_less_silica_eV": -2.062, "slab_gap_eV": 2.895, "highest_filled_state_shares": {"O": 0.98, "Si": 0.01, "Hf": 0.0, "Li": 0.01, "Gd": 0.0}, "lowest_empty_state_shares": {"O": 0.15, "Si": 0.0, "Hf": 0.85, "Li": 0.0, "Gd": 0.0}, "threshold_shift_V": 0.435, "largest_force_left_eV_per_angstrom": 0.361, "dopants": {"Gd": {"effective_coordination_number": 5.38, "oxygen_bond_angstrom": 2.297, "share_of_its_oxygens_on_Si": 0.44, "share_of_its_oxygens_on_Hf": 0.67}, "Li": {"effective_coordination_number": 2.9, "oxygen_bond_angstrom": 1.888, "share_of_its_oxygens_on_Si": 0.57, "share_of_its_oxygens_on_Hf": 0.57}}, "Si_O_Si_bridges": 42, "oxygens_on_one_Si": 13, "O_O_bonds": 0}, "structure_from_the_learned_potentials": {"cell_angstrom": [10.5, 10.5, 29.0], "elements": "O O O Si O Si Si Si O O O O O O Si O Si Si O O O O O O Si O Si O O Si Si Si O Si O O O Si Si O O O O O O O O Si O O O Si O Si O O O O O O Si O Si O Si O Si O Si O Si O O O O O O O Hf O O O O O O Hf Hf Hf O Hf O Hf O O Hf O O O O O O O O O O Hf O O Hf O O O O Hf O Hf Hf O O O O Hf O Hf O O Hf O O O Hf Hf O O Hf Hf Hf Hf O Hf Hf O O Hf O O Li O Gd Gd O Gd O Gd O O O O Gd O Li Gd", "tags": "101000111111111001111000110001010101111100111011101011100000001001110000112112112122122211111222121211211222112211112222212112211111212222212221111111111111111111", "positions_angstrom": [[5.098, 8.251, 11.605], [4.009, 0.845, 5.92], [2.904, 2.027, 13.724], [4.506, 9.771, 6.035], [3.148, 3.468, 6.387], [2.521, 4.906, 6.984], [3.232, 4.962, 9.958], [9.461, 2.915, 9.398], [4.831, 0.172, 12.612], [9.648, 6.182, 11.262], [5.101, 1.383, 15.082], [6.382, 9.076, 17.775], [1.784, 5.382, 10.577], [8.282, 8.303, 12.392], [1.316, 8.622, 11.575], [4.399, 2.02, 8.28], [7.486, 9.611, 6.226], [4.481, 2.087, 9.896], [1.174, 7.262, 12.487], [3.576, 0.881, 10.533], [7.96, 0.291, 11.601], [7.993, 0.663, 6.085], [10.472, 0.589, 6.469], [8.596, 8.468, 5.812], [4.253, 9.941, 11.126], [6.935, 6.426, 11.166], [9.773, 7.464, 6.368], [3.448, 8.718, 5.324], [9.188, 4.302, 8.497], [2.919, 6.369, 16.37], [3.411, 1.947, 6.982], [8.287, 6.588, 12.06], [0.634, 7.739, 5.478], [3.918, 0.824, 13.906], [2.069, 1.305, 7.641], [2.775, 9.284, 11.523], [0.054, 9.66, 11.939], [8.976, 9.526, 11.484], [0.71, 5.783, 11.734], [8.408, 2.839, 10.66], [2.666, 6.396, 6.276], [0.243, 10.16, 8.865], [8.928, 8.844, 10.025], [3.59, 3.408, 10.341], [0.62, 4.808, 12.972], [9.349, 5.873, 6.295], [5.457, 9.881, 9.927], [4.486, 1.675, 16.659], [0.992, 8.034, 10.101], [8.902, 1.745, 8.363], [5.961, 2.039, 10.562], [9.834, 4.478, 7.009], [4.38, 5.873, 10.653], [7.358, 1.924, 11.438], [0.429, 2.728, 9.893], [1.863, 9.152, 7.164], [10.144, 7.732, 7.945], [6.03, 9.548, 5.453], [9.42, 3.087, 6.203], [0.948, 4.583, 7.158], [9.185, 1.55, 6.763], [3.348, 5.159, 8.341], [5.521, 7.0, 10.583], [7.209, 9.273, 7.789], [2.166, 7.961, 6.049], [7.178, 2.342, 12.967], [10.311, 8.658, 9.201], [8.188, 5.978, 13.534], [1.078, 0.036, 7.525], [4.611, 9.432, 7.632], [5.838, 8.989, 8.587], [5.655, 7.423, 8.976], [3.824, 8.833, 19.147], [2.359, 5.731, 15.032], [1.852, 4.114, 23.624], [7.646, 3.961, 16.028], [5.84, 3.979, 19.925], [4.29, 0.605, 23.674], [10.137, 0.673, 17.864], [8.659, 7.692, 19.555], [1.887, 2.368, 21.667], [8.832, 1.753, 16.742], [1.85, 0.614, 23.62], [7.103, 7.609, 23.625], [0.534, 0.64, 19.952], [5.728, 4.108, 22.151], [0.48, 4.111, 22.148], [8.396, 5.857, 23.248], [3.064, 0.898, 19.6], [7.002, 2.181, 19.525], [9.374, 5.636, 18.167], [4.959, 7.539, 18.218], [4.428, 5.697, 16.672], [4.293, 4.107, 23.675], [5.728, 0.606, 22.152], [9.541, 0.61, 23.676], [1.109, 9.567, 17.95], [1.889, 9.359, 21.666], [5.988, 0.457, 20.045], [9.544, 4.109, 23.674], [3.579, 3.024, 16.61], [1.072, 7.559, 19.886], [9.859, 2.362, 21.858], [3.066, 3.81, 19.109], [3.415, 7.924, 16.64], [8.394, 9.357, 23.25], [9.864, 9.362, 21.861], [4.611, 2.357, 21.861], [7.483, 9.347, 19.533], [0.472, 2.586, 18.0], [7.138, 5.86, 21.665], [9.862, 5.86, 21.855], [3.766, 0.32, 17.05], [4.736, 4.321, 18.22], [6.118, 7.662, 19.988], [9.307, 3.768, 17.275], [8.393, 2.359, 23.251], [4.613, 9.356, 21.858], [7.139, 9.354, 21.668], [7.103, 4.111, 23.621], [1.852, 7.608, 23.618], [7.66, 8.94, 16.189], [1.889, 5.856, 21.662], [2.021, 5.719, 19.561], [9.005, 9.454, 17.598], [4.613, 5.857, 21.858], [0.477, 0.613, 22.151], [8.425, 0.744, 19.284], [5.69, 2.238, 17.699], [1.766, 6.099, 17.562], [2.139, 9.616, 19.657], [1.736, 2.394, 19.595], [9.544, 7.607, 23.671], [8.261, 3.695, 19.122], [0.48, 7.608, 22.146], [5.731, 7.606, 22.151], [3.144, 5.856, 23.247], [3.143, 2.359, 23.25], [4.293, 7.606, 23.675], [7.779, 5.842, 19.47], [3.144, 9.356, 23.249], [7.136, 2.358, 21.668], [7.1, 0.608, 23.621], [2.13, 9.605, 16.072], [0.757, 4.209, 20.105], [3.986, 6.058, 19.2], [4.569, 0.088, 18.847], [0.994, 0.827, 16.048], [6.988, 5.909, 15.45], [0.237, 6.195, 14.642], [7.608, 10.278, 14.743], [7.384, 1.994, 15.042], [0.013, 4.27, 15.75], [6.351, 9.138, 13.311], [8.669, 7.215, 16.028], [0.826, 8.132, 15.699], [6.493, 5.927, 17.951], [3.247, 9.975, 14.45], [1.688, 2.894, 15.382], [6.223, 7.949, 15.066], [1.845, 2.151, 10.742], [10.307, 7.604, 17.812]]}, "structure_after_r2SCAN": {"cell_angstrom": [10.5, 10.5, 29.0], "elements": "O O O Si O Si Si Si O O O O O O Si O Si Si O O O O O O Si O Si O O Si Si Si O Si O O O Si Si O O O O O O O O Si O O O Si O Si O O O O O O Si O Si O Si O Si O Si O Si O O O O O O O Hf O O O O O O Hf Hf Hf O Hf O Hf O O Hf O O O O O O O O O O Hf O O Hf O O O O Hf O Hf Hf O O O O Hf O Hf O O Hf O O O Hf Hf O O Hf Hf Hf Hf O Hf Hf O O Hf O O Li O Gd Gd O Gd O Gd O O O O Gd O Li Gd", "tags": "101000111111111001111000110001010101111100111011101011100000001001110000112112112122122211111222121211211222112211112222212112211111212222212221111111111111111111", "positions_angstrom": [[5.057, 8.09, 11.561], [4.009, 0.845, 5.92], [3.047, 1.421, 13.9], [4.506, 9.771, 6.035], [3.148, 3.468, 6.387], [2.521, 4.906, 6.984], [3.248, 4.884, 9.93], [9.445, 2.915, 9.407], [5.05, -0.04, 12.563], [9.678, 6.199, 11.138], [5.398, 0.929, 15.066], [6.838, 8.412, 17.768], [1.796, 5.378, 10.433], [8.174, 8.173, 12.378], [1.347, 8.54, 11.598], [4.399, 2.02, 8.28], [7.486, 9.611, 6.226], [4.5, 2.023, 9.905], [1.254, 7.115, 12.427], [3.628, 0.799, 10.564], [8.074, 0.277, 11.572], [7.993, 0.663, 6.085], [10.472, 0.589, 6.469], [8.596, 8.468, 5.812], [4.314, 9.841, 11.136], [6.956, 6.318, 11.043], [9.773, 7.464, 6.368], [3.448, 8.718, 5.324], [9.188, 4.302, 8.497], [3.28, 5.593, 16.273], [3.411, 1.947, 6.982], [8.295, 6.502, 11.937], [0.634, 7.739, 5.478], [4.214, 0.373, 13.939], [2.069, 1.305, 7.641], [2.798, 9.246, 11.619], [0.028, 9.481, 12.036], [8.936, 9.415, 11.54], [0.71, 5.727, 11.574], [8.392, 2.829, 10.665], [2.666, 6.396, 6.276], [0.243, 10.16, 8.865], [8.96, 8.772, 10.056], [3.556, 3.323, 10.338], [0.618, 4.606, 12.687], [9.349, 5.873, 6.295], [5.506, 9.82, 9.952], [4.889, 1.016, 16.685], [1.058, 8.056, 10.078], [8.902, 1.745, 8.363], [5.972, 1.991, 10.591], [9.834, 4.478, 7.009], [4.429, 5.734, 10.632], [7.393, 1.847, 11.445], [0.424, 2.744, 9.881], [1.863, 9.152, 7.164], [10.144, 7.732, 7.945], [6.03, 9.548, 5.453], [9.42, 3.087, 6.203], [0.948, 4.583, 7.158], [9.185, 1.55, 6.763], [3.348, 5.159, 8.341], [5.533, 6.89, 10.516], [7.209, 9.273, 7.789], [2.166, 7.961, 6.049], [7.21, 2.212, 13.006], [10.331, 8.651, 9.21], [8.172, 5.729, 13.336], [1.078, 0.036, 7.525], [4.611, 9.432, 7.632], [5.838, 8.989, 8.587], [5.655, 7.423, 8.976], [4.275, 8.111, 18.997], [2.625, 4.934, 14.978], [2.321, 3.384, 23.502], [7.967, 3.288, 16.121], [6.31, 3.3, 19.839], [4.76, -0.125, 23.552], [10.597, -0.038, 17.734], [9.081, 7.002, 19.467], [2.356, 1.637, 21.545], [9.295, 1.076, 16.649], [2.32, -0.116, 23.498], [7.572, 6.878, 23.502], [0.997, -0.052, 19.815], [6.197, 3.378, 22.028], [0.949, 3.38, 22.026], [8.866, 5.127, 23.126], [3.519, 0.182, 19.492], [7.454, 1.468, 19.429], [9.695, 4.952, 18.085], [5.411, 6.861, 18.008], [4.791, 4.925, 16.527], [4.762, 3.377, 23.552], [6.197, -0.124, 22.03], [10.01, -0.12, 23.554], [1.595, 8.841, 17.855], [2.358, 8.628, 21.544], [6.447, -0.253, 19.962], [10.013, 3.379, 23.552], [3.95, 2.342, 16.799], [1.513, 6.841, 19.808], [10.329, 1.631, 21.736], [3.574, 3.15, 19.23], [3.762, 7.161, 16.521], [8.864, 8.626, 23.128], [10.334, 8.632, 21.738], [5.081, 1.626, 21.739], [7.936, 8.655, 19.466], [0.984, 1.91, 17.831], [7.607, 5.129, 21.543], [10.332, 5.129, 21.733], [4.197, -0.384, 16.971], [5.167, 3.675, 18.18], [6.568, 6.897, 19.865], [9.652, 3.085, 17.25], [8.863, 1.628, 23.129], [5.082, 8.626, 21.736], [7.608, 8.623, 21.545], [7.572, 3.381, 23.499], [2.322, 6.877, 23.496], [8.02, 8.253, 16.128], [2.358, 5.125, 21.54], [2.476, 4.997, 19.48], [9.449, 8.786, 17.456], [5.082, 5.126, 21.736], [0.946, -0.118, 22.029], [8.852, 0.03, 19.175], [6.154, 1.504, 17.651], [2.153, 5.319, 17.49], [2.616, 8.905, 19.548], [2.22, 1.694, 19.479], [10.014, 6.877, 23.549], [8.704, 2.979, 19.096], [0.949, 6.878, 22.024], [6.2, 6.876, 22.029], [3.613, 5.126, 23.124], [3.612, 1.628, 23.127], [4.762, 6.876, 23.553], [8.127, 5.174, 19.391], [3.614, 8.625, 23.126], [7.606, 1.627, 21.546], [7.569, -0.123, 23.499], [2.559, 8.895, 15.998], [1.198, 3.478, 19.988], [4.407, 5.41, 19.023], [5.051, -0.652, 18.76], [1.378, 0.041, 15.996], [7.304, 5.188, 15.296], [0.482, 5.595, 14.581], [7.603, 9.615, 14.761], [7.734, 1.4, 14.944], [0.238, 3.635, 15.658], [5.996, 8.476, 13.621], [9.037, 6.546, 15.868], [1.252, 7.485, 15.605], [6.844, 5.212, 17.865], [3.909, 9.328, 14.44], [1.978, 2.29, 15.621], [6.371, 7.241, 15.427], [1.855, 2.079, 10.647], [10.7, 6.899, 17.754]]}, "run_times": ["melt and quench of 2 cells with the learned potential PET-MAD, 64 runs (162 atoms): 2,185 to 7,418 s each on 4 vCPUs (AMD EPYC, Intel Xeon).", "r²SCAN relaxation in VASP, 126 runs (162 atoms): 1,263 to 5,955 s each on 16 vCPUs (AMD EPYC, Intel Xeon).", "HSE06 single point in VASP, 4 runs (162 atoms): 1,555 to 2,656 s each on 16 vCPUs (AMD EPYC)."]}